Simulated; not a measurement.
{"material": "amorphous Ge₃₁Se₄₆S₂₃", "family": "infrared chalcogenide glasses", "design": {"base": "Se", "second": "Ge", "second_percent": 31, "third": "S", "third_percent": 23, "fourth": null, "fourth_percent": 0}, "nominal_atomic_percent": {"Ge": 31.0, "S": 23.0, "Se": 46.0}, "method": "One cell of this glass, which learned potentials quenched from the melt and DFT then relaxed. One cell's values scatter about the glass's. The melts were cooled under a load, which was chosen to bring six trial glasses near their measured densities. So fast a quench leaves more disorder than a real glass has, and the composition may really crystallise or unmix. VASP then calculated the cells in r²SCAN+rVV10 at one k-point, without spin. A cell counts as relaxed if no force is over 0.15 eV/Å. A learned potential proposes how the ions follow a strain or a field, and directions in which it slides are pinned. That can leave one cell's modulus a fifth too high. The moduli are Voigt's averages, an upper bound. Neighbours are counted within 0.4 Å of the sum of their covalent radii but not across four-membered rings, and their means are over the atoms. The mean bond length averages each kind of bond's median. The formation energy is from the elements' crystals and molecules, whose runs had their own cutoff and k-meshes, with no correction. The electrons' responses are plain r²SCAN's. The spectrum is of independent electrons on a finer mesh, with the empty bands raised by HSE06's shift. Tauc's line is fitted where α is 100,000 to 400,000 per cm. The index is at 1550 nm, from that spectrum alone. The index leaves out the defects' absorption, below the Tauc gap or under 0.25 eV in r²SCAN. A nearly gapless cell's index can be a fifth from the others'.", "check_against_measurements": {"summary": "Against measurements on chalcogenide films and glasses, this method's mean error, and its root-mean-square error in a change, were: density 3% low and 4% (32 cases, and 1 with no value); Young's modulus 14% low and 20% (32 cases); index 7% high and 11% (18 cases); dielectric constant κ 4% high and 24% (8 cases, and 2 with no value); Tauc gap 22% low and 29% (27 cases). Over amorphous materials of all sorts, they were 1% high and 2% for 50 bond lengths, and 1% high and 13% for 53 coordination numbers. Between like materials the Tauc gap did no better than predicting no change. There were too few cases to judge dielectric constant κ. No formation energy or thermal conductivity was compared.", "properties": {"density": {"bar": "met", "least_change_taken_as_resolved": "10%"}, "Young's modulus": {"bar": "missed, with an error in a change of 20%, against a bar of 13% and 44% for predicting no change", "least_change_taken_as_resolved": "22%"}, "refractive index": {"bar": "missed, with an error in a change of 11%, against a bar of 3.5% and 22% for predicting no change", "least_change_taken_as_resolved": "13%"}, "mean bond length": {"bar": "missed, with an error in a change of 2.7% among films, against a bar of 2% and 22% for predicting no change", "least_change_taken_as_resolved": "4%"}, "mean coordination number": {"bar": "missed, with an error in a change of 13% (15% among films), against a bar of 10% and 69% for predicting no change", "least_change_taken_as_resolved": "17%"}}, "failed": {"Tauc gap, between like materials": "an error in a change of 29%, against a bar of 9% and 24% for predicting no change"}}, "atoms_in_the_cell": {"Ge": 31, "S": 23, "Se": 46}, "density_g_per_cm3": 3.56, "mean_coordination": 2.64, "mean_bond_length_angstrom": 2.329, "formation_energy_ev_per_atom": -0.209, "refractive_index": 2.343, "tauc_gap_ev": 1.491, "electronic_dielectric_constant": 5.453, "hse06_gap_between_levels_at_gamma_ev": 1.883, "failures": ["It gave no ions' response. The learned potential, which proposes the ions' moves, kept sliding into other minima.", "It gave no elastic constants. The learned potential, which proposes the ions' moves, kept sliding into other minima."], "structure_from_the_learned_potential": {"cubic_cell_side_angstrom": 14.467, "positions_angstrom": {"Ge": [[6.98, 9.653, 13.997], [4.29, 9.508, 12.264], [3.911, 1.798, 1.214], [11.236, 10.02, 8.35], [5.162, 12.675, 0.024], [2.478, 2.233, 12.373], [9.506, 14.421, 3.925], [0.546, 1.609, 8.131], [12.755, 6.383, 5.35], [10.51, 4.623, 7.568], [12.881, 9.9, 5.012], [7.724, 3.36, 9.329], [8.954, 6.641, 4.698], [1.495, 5.604, 10.953], [12.671, 5.37, 14.217], [10.483, 3.607, 14.088], [12.521, 12.709, 2.847], [4.426, 4.189, 10.473], [8.023, 13.762, 7.21], [10.161, 0.39, 1.076], [4.309, 13.766, 3.934], [1.024, 13.443, 10.808], [9.401, 9.582, 11.336], [9.669, 7.007, 13.965], [6.113, 11.7, 6.251], [12.63, 11.003, 10.698], [2.514, 8.842, 9.96], [5.612, 8.229, 5.153], [6.886, 4.976, 6.23], [13.318, 3.099, 6.197], [1.139, 11.918, 4.241]], "S": [[4.523, 2.228, 11.507], [12.741, 8.997, 9.662], [1.771, 10.365, 2.737], [2.171, 8.903, 12.177], [6.87, 3.036, 7.274], [6.242, 11.088, 1.1], [11.689, 4.473, 12.42], [11.02, 9.508, 6.192], [14.17, 8.085, 5.222], [8.796, 5.025, 0.111], [2.471, 2.983, 0.033], [0.204, 13.328, 2.809], [12.085, 3.793, 1.198], [14.305, 1.124, 6.036], [9.909, 3.883, 9.559], [5.349, 8.185, 13.692], [14.026, 3.608, 8.256], [8.129, 0.728, 5.475], [11.762, 7.363, 0.168], [0.331, 5.902, 14.054], [3.521, 5.692, 11.857], [14.145, 11.498, 5.894], [9.167, 9.649, 9.115]], "Se": [[6.006, 12.19, 3.932], [2.658, 13.225, 5.525], [13.86, 0.328, 9.769], [7.656, 4.783, 4.006], [1.826, 0.024, 12.803], [8.652, 13.286, 2.028], [3.347, 2.591, 3.362], [2.647, 12.461, 9.323], [0.747, 3.33, 11.192], [12.204, 6.269, 7.672], [3.306, 3.907, 8.342], [10.147, 1.967, 2.837], [6.248, 0.119, 13.572], [11.034, 10.872, 12.432], [2.403, 8.403, 3.544], [6.25, 1.709, 0.809], [7.876, 8.732, 4.548], [6.61, 5.116, 10.414], [9.221, 0.025, 9.146], [12.168, 13.676, 0.709], [8.735, 8.766, 0.802], [4.008, 11.88, 12.633], [8.487, 11.603, 6.371], [4.766, 9.821, 6.698], [9.64, 1.48, 13.505], [12.214, 10.332, 2.785], [11.461, 13.481, 4.853], [4.876, 9.176, 10.005], [10.93, 2.943, 6.004], [9.349, 7.245, 11.642], [7.467, 1.172, 10.222], [4.97, 6.289, 6.469], [1.418, 10.57, 8.701], [2.946, 1.589, 8.248], [4.667, 8.217, 2.995], [3.446, 13.775, 1.579], [14.294, 6.833, 12.083], [5.706, 13.49, 7.732], [8.76, 6.291, 7.132], [1.62, 6.869, 8.915], [7.429, 10.771, 11.971], [11.951, 12.233, 8.767], [14.151, 4.625, 4.605], [11.052, 6.644, 3.675], [5.142, 1.481, 4.399], [14.363, 11.779, 12.06]]}}, "structure_relaxed_by_dft": {"cubic_cell_side_angstrom": 14.563, "positions_angstrom": {"Ge": [[6.993, 9.653, 14.115], [4.202, 9.514, 12.463], [4.086, 1.663, 1.125], [11.168, 10.045, 8.355], [5.231, 12.709, 0.091], [2.497, 2.134, 12.399], [9.622, 0.046, 4.102], [0.751, 1.677, 7.969], [12.807, 6.576, 5.374], [10.518, 4.672, 7.427], [12.977, 10.065, 5.205], [7.735, 3.516, 9.369], [8.839, 6.624, 4.122], [1.45, 5.506, 11.017], [12.689, 5.328, 14.286], [10.509, 3.537, 14.196], [12.656, 12.85, 3.026], [4.431, 4.212, 10.551], [8.04, 14.011, 7.32], [10.212, 0.368, 1.231], [4.515, 14.122, 4.221], [1.069, 13.453, 10.688], [9.414, 9.489, 11.364], [9.667, 6.936, 14.01], [6.197, 11.841, 6.268], [12.604, 11.059, 10.683], [2.435, 8.782, 10.144], [5.779, 8.423, 5.291], [6.864, 4.916, 6.111], [13.543, 3.259, 6.172], [1.169, 12.127, 4.541]], "S": [[4.509, 2.17, 11.444], [12.774, 9.082, 9.598], [1.695, 10.473, 3.097], [2.062, 8.93, 12.367], [6.766, 3.101, 7.41], [6.497, 11.195, 1.108], [11.719, 4.375, 12.502], [11.008, 9.616, 6.195], [14.263, 8.274, 5.543], [8.791, 4.948, 0.054], [2.526, 2.791, 14.545], [0.24, 13.471, 3.002], [12.093, 3.784, 1.22], [0.077, 1.355, 5.837], [9.906, 4.052, 9.484], [5.26, 8.262, 13.96], [14.254, 3.637, 8.268], [8.332, 0.963, 5.657], [11.766, 7.332, 0.079], [0.259, 5.877, 14.09], [3.452, 5.644, 11.981], [14.166, 11.71, 6.123], [9.132, 9.532, 9.14]], "Se": [[5.836, 12.116, 3.975], [2.706, 13.368, 5.795], [14.132, 0.135, 9.362], [7.187, 4.173, 3.916], [1.782, 14.493, 12.725], [8.666, 13.434, 2.269], [3.743, 2.782, 3.174], [2.773, 12.293, 9.458], [0.749, 3.225, 11.227], [12.231, 6.274, 7.688], [3.357, 4.068, 8.385], [10.287, 2.008, 2.926], [6.225, 14.521, 13.479], [11.068, 10.777, 12.461], [2.418, 8.566, 3.95], [6.366, 1.699, 0.469], [7.981, 8.939, 4.65], [6.589, 5.187, 10.576], [9.203, 0.134, 9.304], [12.226, 13.743, 0.861], [8.73, 8.658, 0.797], [4.171, 11.903, 12.714], [8.579, 11.88, 6.466], [5.026, 9.931, 6.977], [9.68, 1.379, 13.699], [12.341, 10.483, 2.958], [11.587, 13.664, 5.022], [4.806, 9.043, 10.236], [11.18, 2.863, 6.091], [9.382, 7.154, 11.681], [7.497, 1.343, 10.35], [5.12, 6.448, 6.548], [1.453, 10.492, 8.781], [3.147, 1.766, 8.047], [4.641, 8.455, 3.221], [3.64, 13.824, 1.618], [14.33, 6.748, 12.104], [5.693, 13.743, 7.647], [8.82, 6.228, 6.709], [1.497, 6.863, 9.04], [7.439, 10.653, 12.014], [11.757, 12.292, 8.832], [14.3, 4.871, 4.641], [11.259, 6.926, 3.656], [5.732, 2.04, 4.208], [14.324, 11.942, 11.98]]}}, "run_times": ["melt and quench on a learned NEP in LAMMPS, and an anneal on PET-MAD-S 1.6, 6 runs (100 atoms): 775 to 872 s each on 4 vCPUs (AMD EPYC).", "r²SCAN+rVV10 relaxation in VASP, 6 runs (100 atoms): 396 to 4,113 s each on 16 vCPUs (AMD EPYC, Intel Xeon).", "r²SCAN response to a field in VASP, 4 runs (100 atoms): 1,094 to 3,091 s each on 16 vCPUs (AMD EPYC, Intel Xeon).", "r²SCAN+rVV10 force constants in VASP, 3 runs (100 atoms): 518 to 1,166 s each on 16 vCPUs (AMD EPYC, Intel Xeon).", "r²SCAN+rVV10 elastic constants in VASP, 5 runs (100 atoms): 1,101 to 2,342 s each on 16 vCPUs (AMD EPYC, Intel Xeon).", "HSE06 levels in VASP, 4 runs (100 atoms): 143 to 276 s each on 16 vCPUs (AMD EPYC, Intel Xeon).", "r²SCAN optical spectrum in VASP, 4 runs (100 atoms): 447 to 674 s each on 16 vCPUs (AMD EPYC).", "r²SCAN+rVV10 force constants in VASP, with no result: 335 s on 16 vCPUs (AMD EPYC).", "r²SCAN+rVV10 elastic constants in VASP, with no result: 337 s on 16 vCPUs (AMD EPYC)."]}